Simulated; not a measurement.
{"molecule": "TiHCl3", "what": "The cross section and rate for the ionisation of trichlorohydridotitanium by electrons, with its polarisability, in the gas", "formula": "HCl3Ti", "about": "Each species is calculated as one molecule in vacuum, in its lowest form found. Molecules are chosen to fill series, and some have never been made.", "series": ["The ions of MHCl3, in the gas", "The ions of TiCl3X, in the gas", "The ions of TiHX3, in the gas", "The ions of TiH₄₋ₙClₙ, in the gas", "The ions of TiHClₙ, in the gas"], "method": {"structure": "The lowest form found of the neutral, a singlet, from starts that the learned potential OrbMol-v2 proposed. It was relaxed in ωB97X-D3(BJ), in PySCF.", "cross_section": "The binary-encounter-Bethe (BEB) model of Kim and Rudd (Phys. Rev. A 50, 3954), a formula with no fitted constant, on the binding and kinetic energies of Hartree–Fock orbitals from PySCF 2.15.1. Those are in def2-TZVP. The level with the largest share (95%) of the orbital that ωB97X-D3(BJ)'s ion lacks is moved to ωB97M-V's vertical ionisation energy, as is any that lies above that, and the others keep Hartree–Fock's energies, which are often too deep. The rates depend strongly on those levels, so they're rougher than the peak. It's the total over all the ions that a collision gives, but leaves out excitation followed by autoionisation. Orbitals of like energies are listed together. Atoms beyond Ne have that basis uncontracted, and SBKJC core potentials, after Huo and Kim (Chem. Phys. Lett. 319, 576). Ionisation from those cores is left out.", "on_G₀W₀'s_levels": "The same sum, on ωB97X-D3(BJ)'s orbitals in that basis, with their binding energies from PySCF's G₀W₀ (density-fitted, by analytic continuation), and with no level moved. Each estimates a band of the photoelectron spectrum, without spin–orbit coupling, though beyond about 20 eV a real band often breaks up into satellites. Levels that DFT puts deeper than 40 eV only keep DFT's energies, and are marked so. A level's make-up is Löwdin's, in the free atoms' orbitals.", "dipole_and_polarisability": "ωB97M-V without its VV10 term, in PySCF, with all electrons in x2c-TZVPPall and diffuse functions. The polarisability is the electronic part alone, from the dipole in small static fields."}, "checks_against_measurements": ["On 1 measured peak cross section of a transition metal's compound, BEB on Hartree–Fock's levels is off by 0.30 Å² (2.0%), but that is too few to judge. BEB on G₀W₀'s levels is off by 9.7%.", "The rates, and the cross sections away from the peak, aren't checked.", "On 23 measured first photoelectron bands of transition metals' compounds (mostly closed shells), G₀W₀ is off by a mean of 0.25 eV (2.6%) and at most 0.7 eV, which passes the limit of 5% that was set beforehand. Their deeper levels aren't checked.", "On 16 measured polarisabilities (of hydrides, halides, three metallocenes and OsO4), ωB97M-V is off by a mean of 0.31 Å³ (3.6%), which passes the limit of 6% that was set beforehand, as do its trends. It had no case like this one, so this counts as unchecked."], "vertical_ionisation_energy_eV": {"ωB97M-V": 11.96, "PBE0-D3(BJ)": 11.58, "r²SCAN-D4": 11.38, "B2GP-PLYP-D3(BJ)": 11.85, "CCSD(T)": 11.98}, "Hartree–Fock_orbitals_[binding_eV,kinetic_eV,electrons]": [[12.8, 24.1, 2, "moved to the ionisation energy"], [13.4, 23.5, 4], [13.6, 33.0, 2], [13.9, 23.8, 6], [14.7, 32.1, 4], [15.3, 25.9, 2], [29.9, 16.2, 6], [54.4, 66.4, 6], [84.8, 37.7, 2]], "BEB_cross_section_Å²": {"12 eV": 0.00335, "15 eV": 0.882, "20 eV": 4.06, "30 eV": 8.12, "50 eV": 11.4, "70 eV": 12.1, "100 eV": 11.7, "200 eV": 9.28, "500 eV": 5.42, "1000 eV": 3.28}, "its_peak": {"eV": 74, "Å²": 12.1}, "BEB_rate_coefficient_for_Maxwellian_electrons_m³_per_s": {"kT = 2 eV": {"value": 1.3e-16, "with_the_methods'_highest_and_lowest_ionisation_energies": [1.3e-16, 1.4e-16]}, "kT = 3 eV": {"value": 1.5e-15, "with_the_methods'_highest_and_lowest_ionisation_energies": [1.5e-15, 1.7e-15]}, "kT = 5 eV": {"value": 1.3e-14, "with_the_methods'_highest_and_lowest_ionisation_energies": [1.3e-14, 1.4e-14]}, "kT = 10 eV": {"value": 7.8e-14, "with_the_methods'_highest_and_lowest_ionisation_energies": [7.8e-14, 8e-14]}}, "on_G₀W₀'s_levels": {"G₀W₀_levels_[binding_eV,kinetic_eV,electrons,make-up]": [[12.1, 24.4, 2, "100% Cl 3p"], [12.1, 40.0, 2, "49% H 1s, 38% Ti 3d"], [12.6, 24.4, 4, "94% Cl 3p"], [12.8, 22.0, 2, "93% Cl 3p"], [13.1, 25.3, 4, "88% Cl 3p"], [13.6, 35.3, 4, "78% Cl 3p"], [14.1, 26.7, 2, "85% Cl 3p"], [25.0, 16.5, 6, "91% Cl 3s"], [46.7, 65.3, 6, "98% Ti 3p", "DFT's"], [72.0, 37.1, 2, "98% Ti 3s", "DFT's"]], "BEB_cross_section_Å²": {"15 eV": 1.65, "20 eV": 5.17, "30 eV": 9.65, "50 eV": 13.1, "70 eV": 13.7, "100 eV": 13.2, "200 eV": 10.4, "500 eV": 6.01, "1000 eV": 3.63}, "its_peak": {"eV": 71, "Å²": 13.7}, "BEB_rate_coefficient_for_Maxwellian_electrons_m³_per_s": {"kT = 2 eV": 2e-16, "kT = 3 eV": 2.2e-15, "kT = 5 eV": 1.7e-14, "kT = 10 eV": 9.4e-14}, "agreement": "Its first level, at 12.07 eV, is 1% above ωB97M-V's vertical ionisation energy. Its peak is 14% above that on Hartree–Fock's levels, and its rate at kT = 3 eV is 42% above theirs."}, "in_ωB97M-V": {"dipole_moment_D": 0.06, "mean_polarisability_Å³": 11.9}, "atoms_in_ωB97X-D3(BJ)_Å": "Ti 0.000 0.000 0.000; H 0.393 -1.598 0.089; Cl 0.157 0.404 -2.116; Cl 1.511 0.924 1.236; Cl -2.004 0.037 0.804", "run_times": ["ωB97X-D3(BJ) relaxations of a neutral species, with its vibrations, and its single points in four functionals and with spin–orbit coupling, and its ions at that structure, its Hartree–Fock orbitals and its dipole in small fields, in PySCF (5 atoms): 317 s on 4 vCPUs (Intel Xeon).", "ωB97X-D3(BJ) single points of a neutral and its cation, with the neutral's Hartree–Fock orbitals and G0W0 levels, in PySCF (5 atoms): 75 s on 4 vCPUs (Intel Xeon)."]}